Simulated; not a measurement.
{"formula": "Y2MnIr3Si4", "space_group": "P-4m2", "property": "orbital make-up of the electronic states", "method": {"name": "r²SCAN, with Löwdin's projections of the states", "program": "our DFT code", "known_error": "In our tests on 61 crystals, our DFT code and VASP agreed within 0.05 eV on a centre and 1 point on a share nine times in ten, but another choice of orbitals often changes a share by 10 to 60% of itself, and typically moves a centre by 0.1 eV, or by 0.3 for an early metal's d and 0.7 for a metal's p."}, "notes": ["Our DFT code projects the states on free atoms' orbitals, made orthogonal by Löwdin's method, and our own script averages over energy, so counts and shares are approximate.", "A shell's centre is the mean energy of the middle 80% of its filled states, over all its element's atoms, and its marks are the means around their 10% and 90% points. Its count includes its share of the bonds, so a formally empty shell has one too.", "Energies are from the Fermi level, and states are counted down to −12 eV, or −17 for Y 4d and Si 3p. A shell may have gaps between its marks, so its centre is a mean and needn't be a level. Weight in a distant band can pull a mark far out, and the centre too.", "Densities of states are of both spins, and are converged to about 5%, except beside narrow peaks and in dips. Those at the Fermi level are averaged over about 0.1 eV, so beside a steep edge they take in its tail.", "The rest of the states lies in shells that aren't named, such as most elements' outer s, or in no orbital, as between the atoms. Most metals' empty p shells aren't projected on, so their neighbours' counts and shares take in part of that weight.", "The d shell of Y is wide enough to take in part of the neighbours' states, so its weight in the filled states and at the Fermi level can be too high.", "These states are calculated without spin–orbit coupling, which would split Ir 5d.", "The remaining notes are on the crystal's structure and ground state.", "r²SCAN can give a metal moments that are too large, or that the real one lacks, and can choose the wrong order."], "values": {"filled_shells": {"Y 4d": {"electrons_per_atom": 2.1, "centre_eV": -2.84, "lower_mark_eV": -7.9, "upper_mark_eV": -0.3}, "Mn 3d": {"electrons_per_atom": 5.7, "centre_eV": -2.83, "lower_mark_eV": -4.7, "upper_mark_eV": -0.9}, "Ir 5d": {"electrons_per_atom": 8.1, "centre_eV": -3.44, "lower_mark_eV": -5.9, "upper_mark_eV": -1.3}, "Si 3p": {"electrons_per_atom": 2.9, "centre_eV": -4.0, "lower_mark_eV": -7.0, "upper_mark_eV": -0.8}}, "states_at_the_fermi_level_per_eV_per_atom": 0.51, "mean_states_per_eV_per_atom_in_ranges_from_the_fermi_level": {"−1.5 to 0 eV": 0.55, "−0.3 to 0 eV": 0.55, "0 to 0.3 eV": 0.44, "0 to 1.5 eV": 0.46}, "shares_at_the_fermi_level_percent": {"Ir 5d": 26, "Y 4d": 26, "Si 3p": 26, "Mn 3d": 12, "the rest": 10}, "states_at_the_fermi_level_per_eV_per_atom_of_its_element": {"Y 4d": 0.66, "Mn 3d": 0.61, "Ir 5d": 0.44, "Si 3p": 0.33}}, "structure": {"cell": {"a": 4.058, "c": 10.127}, "sites": [["Y", "2g", 0, 0.5, 0.2537], ["Mn", "1a", 0, 0, 0], ["Ir", "1b", 0.5, 0.5, 0], ["Ir", "2g", 0, 0.5, 0.6262], ["Si", "1c", 0.5, 0.5, 0.5], ["Si", "1d", 0, 0, 0.5], ["Si", "2g", 0, 0.5, 0.8618]], "relaxed_in": "r²SCAN", "starting_structure": "a calculated one from the Alexandria database"}, "ground_state": {"method": "r²SCAN", "program": "our DFT code", "energy_above_hull_meV_per_atom": 60, "magnetic_order": "antiferromagnetic"}, "notes_on_the_results": {"notes": ["Within 1.5 eV of the Fermi level the density of states, per eV and atom and averaged over about 0.1 eV, is highest (0.76) at +1.40 eV. Within 1.5 eV of the Fermi level it is lowest (0.29) at +0.80 eV."]}, "run_times": {"this_property": ["Our DFT code, r²SCAN single point with density of states (20 atoms, 180 k-points, 896-point k-mesh for the density of states, spin-polarised): 2.1 min on 16 vCPUs (AMD EPYC)."]}}